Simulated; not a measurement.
{"formula": "Cs3As", "space_group": "P6_3cm", "property": "the band gap in the modified Becke–Johnson potential, a semilocal stand-in for a hybrid", "method": {"name": "the mBJ potential, starting from the crystal as relaxed in r²SCAN+rVV10", "program": "VASP 6.6.1", "run_in": "mBJ", "in_general": "Tran and Blaha's potential (2009) is made for gaps. It is self-consistent on the ground state's structure and magnetic order, without spin–orbit coupling. In our tests against measured gaps, it erred by 0.2 eV without bias for 29 common s–p semiconductors, where r²SCAN was 0.55 too low. mBJ averaged 0.7 too low for wide-gap insulators, 0.4 for empty d shells and 1.3 for copper(I). Open d shells can be far off. VASP gives the potential and its levels, and our own scripts find the band edges.", "caveats": ["The authors of mBJ fitted its two parameters to the measured band gaps of 23 solids, and this crystal may have been among them."]}, "values": {"band_gap_in_mBJ_in_eV": 1.32, "excess_of_the_least_direct_gap_over_the_band_gap_in_mBJ_in_eV": 0.01}, "structure": {"cell": {"a": 10.652, "c": 11.097}, "sites": [["Cs", "2a", 0, 0, 0], ["Cs", "4b", "1/3", "2/3", 0.1554], ["Cs", "6c", 0.29, 0, 0.2556], ["Cs", "6c", 0.3705, 0, 0.926], ["As", "6c", 0.3271, 0, 0.5894]], "relaxed_in": "r²SCAN+rVV10", "starting_structure": "a measured one from the Crystallography Open Database"}, "notes_on_the_results": {"notes": ["Band gap in mBJ, by VASP, on the structure that r²SCAN+rVV10 gave: 1.32 eV, indirect, from a point near k = (0, 0, 0.33) to Γ. At their nearest, the two edges' k-points lie 0.19 Å⁻¹ apart. The least direct gap is 1.34 eV, at Γ. Here k is in the reciprocal axes of the conventional cell.", "The potential's strength c, which follows from the cell's mean of |∇ρ|/ρ, is 1.23. Becke and Johnson's own potential has c = 1.", "Band gap in r²SCAN+rVV10 itself, by our DFT code in the ground state: 0.39 eV, indirect, from a point near k = (0.25, 0, 0) to Γ."]}, "run_times": {"this_calculation": ["VASP, mBJ ground state and band-edge search (24 atoms, 3×3×3 k-mesh): 13 min on 16 vCPUs (AMD EPYC)."]}}